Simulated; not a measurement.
{"formula": "Zr3TiN", "space_group": "Pm-3m", "property": "magnetic ground state among collinear orders", "method": {"name": "r²SCAN", "program": "dft", "known_error": "On metals with no moment on V to Ni or in an f shell in our tests, it told rightly whether a magnet has a net moment or is an antiferromagnet in 4 of 7, gave moments to 7 of 18 that have no magnetic order, and made weak magnets' moments several times too large. Its competing phases and elements may have used any of our builds. Put on one zero, their energies agreed within 0.13 meV per atom in nine of ten, but about one magnetic run in fifty ended in another state."}, "notes": ["The moments are spins alone, and a site's is that within a sphere whose radius is about 0.4 of its atom's shortest bond.", "r²SCAN can give a metal moments that are too large, or that the real one lacks, and can choose the wrong order."], "caution": "Some of these results are doubtful; see the notes after them.", "structure": {"cell": {"a": 4.505}, "sites": [["Zr", "3c", 0, 0.5, 0.5], ["Ti", "1a", 0, 0, 0], ["N", "1b", 0.5, 0.5, 0.5]], "relaxed_in": "r²SCAN", "starting_structure": "a calculated one from the Alexandria database"}, "values": {"magnetic_order": "antiferromagnetic", "kind_of_order_is_decided_in_this_method": true, "net_moment_μB_per_formula_unit": 0.0, "site_moments_μB": {"Ti": [1.09, -1.09]}, "list_of_orders": [{"order": "the ground state's order (spins opposed in all of the Ti–Ti pairs at 4.50 Å)", "energy_meV_per_magnetic_atom": -34}, {"order": "spins opposed in 2/3 of the Ti–Ti pairs at 4.50 Å (0.6 to 1.0 μB on Ti)", "energy_meV_per_magnetic_atom": -9.5}, {"order": "spins opposed in 1/3 of the Ti–Ti pairs at 4.50 Å (0.8 μB on Ti)", "energy_meV_per_magnetic_atom": -3.7}, {"order": "no moments", "energy_meV_per_magnetic_atom": -0.7}, {"order": "parallel spins (0.6 μB on Ti)", "energy_meV_per_magnetic_atom": 0}]}, "ground_state": {"method": "r²SCAN", "program": "dft", "energy_above_hull_meV_per_atom": 77}, "notes_on_the_results": {"notes": ["By their coarse meshes of k-points, the list's energies can be several meV off.", "Spins are opposed in all of the Ti–Ti pairs at 4.51 Å and in none at 6.37 Å. The spins form alternating (111) layers, 2.6 Å apart.", "This is the lowest state found from five collinear starts. The list's distances and energies, per Ti, are from rougher runs with fewer k-points, on the structure relaxed from parallel spins. With the two compared states relaxed and with the full k-points, this state lies 38 meV per Ti below parallel spins."]}}